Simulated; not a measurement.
{"property": "adsorption energy", "adsorbate": "Sn(NMe2)4", "adsorbate_name": "tetrakis(dimethylamido)tin", "adsorbate_formula": "C8H24N4Sn", "surface": "a free monolayer of MoS₂", "series": ["Adsorption of the compounds M(NMe2)4 on a free monolayer of MoS₂, changing the central atom M", "Adsorption of Sn(NMe2)4 on layered materials, changing the material"], "definition": "The energy of the slab with one adsorbate, less those of the relaxed clean slab and the free adsorbate, so that a negative one means binding. It has no zero-point, thermal or spin–orbit term.", "method": "Plane-wave PAW DFT, with a dipole correction and Gaussian smearing of 0.01 eV, extrapolated to none. r²SCAN+rVV10 relaxed the slabs at a cutoff of 570 eV with a shifted 2×2 mesh. rev-vdW-DF2, RPBE-D3, HSE06-D3 and ωB97M-V are self-consistent single points on those structures, at 510 eV (570 for ωB97M-V). D3 is the dftd3 library's, with zero damping for RPBE and Becke–Johnson damping for HSE06. The free adsorbate is in a box, at Γ, relaxed from a conformer that the learned potential OrbMol chose. The DFT code's cutoffs are the middle of a smooth edge, and its single points have its search for lower electronic states. The slab's runs have no spin, and that with the adsorbate was tested for a magnetic state.", "slab": "The sheet has the bulk crystal's lattice, and one atom is held so that it can't drift. Its cell has 32 S and 16 Mo, and one adsorbate on one side, which is 0.72 per nm².", "search": "The learned potential PET-MAD with D3 and another learned potential proposed poses from 240 starts and 48 further moves. DFT took a few steps in 10 trials, and went on to relax 4. The search was for the whole molecule, and didn't look for its reactions, whose products may lie much lower. Starts were put in contact, so a barrier may lie between the gas and a structure here.", "known_errors": "Against 9 measured energies of hydrocarbons, N₂ and CO on graphite or graphene, r²SCAN+rVV10 passed our check. It missed them by 0.01 eV on average (3% of their mean), and changes between like cases by 0.02 eV (7%). The other methods' errors in the energies were 6% in rev-vdW-DF2 and 6% in RPBE-D3. None of those adsorbates had Sn, so this case counts as unchecked. In 76 adsorptions of molecules on silicon and, less often, its oxide and nitride, mostly weak ones, the mean differences from our values corrected to CCSD(T) were 8% (0.05 eV) for r²SCAN+rVV10, 10% for rev-vdW-DF2, 12% for ωB97M-V, 15% for RPBE-D3 and 17% for HSE06-D3. In 70 random cases, two searches that were at least as thorough as this one differed by over 0.05 eV in five (by up to 1.2 eV, or about 50%), and in a sixth only one of them found a minimum with the molecule whole. So a lower structure is missed in a few per cent or more. In 25 cases, 1.3 to 2 times the area moved the energy by 0.02 eV on average (1%), and 0.19 at most. In 27 cases on nine crystalline faces, a slab half as thick again moved it by 0.01 eV on average (1%) and 0.08 at most, but on rutile TiO₂(110) the thickness moved it by up to 0.3 eV (12%).", "adsorption_energy_eV": {"r²SCAN+rVV10": -0.75, "rev-vdW-DF2": -0.72, "RPBE-D3": -0.82, "HSE06-D3": -1.06, "ωB97M-V": -0.93}, "agreement": "The 5 functionals agree on the sign. They span 0.34 eV, or 45% of r²SCAN+rVV10's value.", "log10_of_the_desorption_rate_per_s": {"about": "Only an estimate, which takes the binding energy for the barrier. Its prefactor of 1e16 per second is assumed, and could be off by two or three powers of ten. Each 0.1 eV of error in the energy is about another, and r²SCAN+rVV10 mostly binds too strongly, so the true rate is probably higher, and may lie outside the range. A reaction may come first.", "150 °C": {"r²SCAN+rVV10": 7, "range_over_the_functionals": [3, 7]}, "300 °C": {"r²SCAN+rVV10": 9, "range_over_the_functionals": [7, 10]}}, "in_r²SCAN+rVV10": {"geometry": {"about": "A bond here is a distance within 0.4 Å of the sum of two covalent radii, or 0.3 Å with H.", "binding": "No atom of it is within bonding distance of the surface, and it has no ordinary hydrogen bond.", "pair_that_comes_nearest_to_a_bond_ang": {"adsorbate H to surface S": 2.8}, "height_of_its_lowest_C_over_the_outermost_S_ang": 3.14, "its_most_changed_bonds_free_and_adsorbed_ang": {"Sn–N": [[2.033, 2.045], [2.033, 2.031], [2.033, 2.031], [2.033, 2.034]]}, "largest_move_in_the_slab_but_for_H_ang": {"S": 0.01}, "shortest_distance_to_its_periodic_images_ang": 6.02}, "parts_of_the_energy_eV": {"straining_the_slab": 0.0, "straining_the_adsorbate": 0.14, "between_its_periodic_images_without_the_slab": -0.01, "joining_the_two_in_those_shapes": -0.88}, "rVV10's_term_within_the_whole_eV": -0.66, "bader_charges_e": {"net_on_the_adsorbate's_atoms": 0.04}, "dipole_of_the_free_adsorbate_debye": 0.0, "shift_of_the_vacuum_level_on_adsorption_eV": -0.44, "structure": {"about": "In Å, from the slab's nearest atom, with z along the outward normal.", "cell_ang": [[12.693, 0.0, 0.0], [-6.346, 10.992, 0.0], [0.0, 0.0, 27.0]], "adsorbate": ["Sn 2.11 -2.05 4.13", "C 4.41 -3.79 3.36", "N 3.84 -2.47 3.15", "C 4.86 -1.44 3.19", "H 5.01 -3.87 4.29", "H 5.08 -4.04 2.53", "H 3.63 -4.56 3.40", "H 4.44 -0.46 2.95", "H 5.64 -1.66 2.45", "H 5.36 -1.36 4.17", "C -0.48 -0.83 3.37", "N 0.95 -0.67 3.16", "C 1.35 0.72 3.23", "H -0.77 -1.88 3.30", "H -1.03 -0.28 2.59", "H -0.83 -0.44 4.34", "H 1.14 1.20 4.20", "H 2.42 0.83 3.03", "H 0.81 1.30 2.47", "C 3.60 -1.94 6.75", "N 2.60 -1.27 5.94", "C 1.62 -0.56 6.73", "H 3.17 -2.68 7.45", "H 4.32 -2.46 6.11", "H 4.16 -1.21 7.35", "H 1.10 -1.20 7.47", "H 0.86 -0.11 6.09", "H 2.10 0.25 7.30", "C 0.71 -4.54 3.15", "N 1.12 -3.82 4.33", "C 0.18 -3.94 5.42", "H 1.46 -4.45 2.36", "H -0.25 -4.19 2.73", "H 0.59 -5.61 3.37", "H 0.53 -3.38 6.29", "H 0.09 -5.00 5.72", "H -0.84 -3.59 5.17"], "nearest_atoms_of_the_slab": ["S 0.00 0.00 0.00", "S 4.75 -2.75 0.00", "S 1.59 -2.74 0.01", "S 1.59 2.75 0.00", "S -0.01 -5.50 0.00", "S 6.34 0.00 0.00", "S 3.17 -5.49 0.01", "S 6.34 -5.49 0.01", "S 3.17 0.00 0.01", "S -1.59 -2.75 0.01", "S -3.17 0.00 0.01", "S 7.93 -2.75 0.01", "S -1.59 2.75 0.01"]}}, "orbital_levels_from_the_vacuum_eV": {"about": "A thin slab's edges differ from a thick crystal's, and may be those of either face. An empty level within 1.2 eV of the vacuum is left out.", "r²SCAN+rVV10": {"clean_slab_over_the_whole_zone": {"highest_filled": -6.16, "lowest_empty": -4.4}, "free_adsorbate": {"highest_filled": -4.72}, "clean_slab_on_the_mesh": {"highest_filled": -6.19, "lowest_empty": -4.34}, "with_the_adsorbate_on_the_mesh": {"highest_filled": -4.88, "lowest_empty": -3.9, "shares_of_those_on_the_adsorbate": [0.99, 0.0]}}, "HSE06": {"clean_slab_over_the_whole_zone": {"highest_filled": -6.38, "lowest_empty": -4.23}, "free_adsorbate": {"highest_filled": -5.41}, "clean_slab_on_the_mesh": {"highest_filled": -6.44, "lowest_empty": -4.16}, "with_the_adsorbate_on_the_mesh": {"highest_filled": -5.52, "lowest_empty": -3.8, "shares_of_those_on_the_adsorbate": [0.99, 0.0]}}}, "runs_below": "They are those on the slab with its adsorbate, and any that ran out of memory. The references' had like inputs, and are left out with their warnings. The first steps were stopped after six on purpose, which the DFT code can call a failure.", "run_times": ["run in the DFT code that needed more memory, 3 runs: 44 to 519 s each on 8 vCPUs (AMD EPYC).", "relaxations with a learned potential, and not DFT (85 atoms): 59 s on one shared H100.", "search for poses with the learned potential PET-MAD-S 1.6.0 and D3 (85 atoms): 1,510 s on 16 vCPUs (AMD EPYC).", "r²SCAN+rVV10 first steps from several poses in the DFT code, 3 runs (85 atoms): 503 to 958 s each on 8 vCPUs (AMD EPYC).", "r²SCAN+rVV10 relaxation, 3 runs (85 atoms): 71 to 324 s each on 8 vCPUs (AMD EPYC).", "r²SCAN+rVV10 single point, 2 runs (85 atoms): 342 to 412 s each on 16 vCPUs (AMD EPYC).", "rev-vdW-DF2 and RPBE single points (85 atoms): 106 s on 8 vCPUs (AMD EPYC).", "HSE06 single point (85 atoms): 24 s on one H200.", "ωB97M-V single point (85 atoms): 57 s on one H200."]}